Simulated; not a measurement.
{"formula": "C16H17BrN2O4", "space_group": "P-1", "property": "band gap", "method": {"name": "HSE06, without phonons or spin–orbit coupling, but for the values that name the coupling", "program": "dft", "known_error": ""}, "notes": ["HSE06's band edges were sought on its k-mesh, at points where the ground state's bands lie at or near their edges, and where its own levels pointed to a narrower gap. So a place that symmetry doesn't fix is usually taken from those bands, and is only rough.", "Coordinates of k are in the reciprocal axes of the conventional cell."], "values": {"band_gap_eV": 3.31, "gap_type": "indirect", "valence_top_at": "near k = (0.23, 0.05, 0.35)", "conduction_bottom_at": "zone-boundary point k = (0.5, 0.5, 0)", "least_direct_gap_eV": 3.34, "least_direct_gap_at": "Γ", "band_gap_with_spin_orbit_eV": 3.31}, "structure": {"cell": {"a": 8.914, "b": 9.137, "c": 10.671, "alpha": 82.07, "beta": 72.46, "gamma": 66.58}, "sites": [["C", "2i", 0.0114, 0.3355, 0.3657], ["C", "2i", 0.0116, 0.28, 0.4988], ["C", "2i", 0.0152, 0.1779, 0.7583], ["C", "2i", 0.0941, 0.6368, 0.7129], ["C", "2i", 0.105, 0.7876, 0.4249], ["C", "2i", 0.1027, 0.8397, 0.2969], ["C", "2i", 0.1121, 0.4262, 0.1727], ["C", "2i", 0.1298, 0.2923, 0.5532], ["C", "2i", 0.1314, 0.2422, 0.6817], ["C", "2i", 0.1368, 0.1297, 0.936], ["C", "2i", 0.2296, 0.4824, 0.071], ["C", "2i", 0.2663, 0.7912, 0.7251], ["C", "2i", 0.3129, 0.9475, 0.2734], ["C", "2i", 0.4008, 0.5233, 0.6567], ["C", "2i", 0.4564, 0.7558, 0.6691], ["C", "2i", 0.4648, 0.4261, 0.3268], ["H", "2i", 0.1133, 0.0802, 0.0352], ["H", "2i", 0.1295, 0.2517, 0.937], ["H", "2i", 0.1972, 0.7981, 0.4661], ["H", "2i", 0.1751, 0.5341, -0.0109], ["H", "2i", 0.1867, 0.9008, 0.6853], ["H", "2i", 0.2205, 0.3434, 0.4967], ["H", "2i", 0.2235, 0.2567, 0.7204], ["H", "2i", 0.2256, 0.7969, 0.8329], ["H", "2i", 0.2387, 1.0201, 0.3608], ["H", "2i", 0.263, 0.0559, 0.8774], ["H", "2i", 0.2694, 0.5627, 0.1072], ["H", "2i", 0.3721, 0.0157, 0.1975], ["H", "2i", 0.3448, 0.481, 0.3998], ["H", "2i", 0.4096, 0.8381, 0.2984], ["H", "2i", 0.4468, 0.4715, 0.2296], ["H", "2i", 0.4817, 0.7989, 0.5672], ["H", "2i", 0.5029, 0.8109, 0.7254], ["O", "2i", 0.008, 0.1259, 0.8839], ["O", "2i", 0.1446, 0.376, 0.291], ["O", "2i", 0.204, 0.9124, 0.2176], ["O", "2i", 0.4171, 0.3918, 0.6283], ["N", "2i", 0.0278, 0.5807, 0.8345], ["N", "2i", 0.2501, 0.6532, 0.683], ["Br", "2i", 0.447, 0.3029, -0.0052]], "relaxed_in": "r²SCAN+rVV10", "starting_structure": "a measured one from the Crystallography Open Database"}, "ground_state": {"method": "r²SCAN+rVV10", "program": "dft", "energy_above_hull_meV_per_atom": 257, "band_gap_eV": 2.54, "magnetic_order": "none"}, "notes_on_the_results": {"notes": ["Spin–orbit coupling doesn't change the gap in r²SCAN on this structure, and so is taken not to change HSE06's.", "The remaining notes are on the crystal's structure and ground state.", "Its volume ends 7% smaller than in the measured structure from which it began. The calculation leaves out thermal and zero-point expansion."]}, "run_times": {"this_property": ["HSE06 single point with band energies (80 atoms, 12 k-points, bands at 7 k-points): 83 s on 32 vCPUs (Intel Xeon).", "r²SCAN single point, 2 runs (80 atoms): 10 s (18 k-points) and 50 s (60 k-points) on 16 vCPUs.", "r²SCAN single point with band energies, 2 runs (80 atoms, 18 k-points): 48 s (bands at 52 k-points) and 1.7 min (bands at 95 k-points) on 16 vCPUs (Intel Xeon).", "r²SCAN+SOC single point with band energies (80 atoms, 18 k-points, with a search for the band edges over many further k-points): 50 s on 16 vCPUs (Intel Xeon).", "Together these used 1.9 vCPU-hours.", "Of these, the runs added for a study of the band edges with spin–orbit coupling (methods run: r²SCAN, r²SCAN+SOC) used 69 vCPU-minutes.", "A calculation may also rest on runs that weren't added for it."]}}